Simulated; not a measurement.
{"formula": "La2Ru5Si4", "space_group": "Fmmm", "property": "optical response and colour of a metal", "method": {"name": "r²SCAN", "program": "dft", "known_error": "In our tests on 21 metals, its reflectance near 633 nm missed the measured one by 4 percentage points in the median, but by 19 to 28 in copper, TiN and AuAl₂, and in an earlier test by 38 in VN."}, "notes": ["The spectrum is that of independent particles, without local fields or spin–orbit coupling. The free electrons' damping isn't calculated, but taken as 0.1 eV. The transitions between bands are smeared by 0.1 eV, and their lifetimes, which would smooth peaks and dips, are left out.", "A reflectance is a flat surface's at normal incidence, and the colour is that of its mirror reflection in daylight. They and ε are means over polarisations. The film is free-standing and has that mean ε, and the sunlight is AM1.5G. The sphere is far smaller than the wavelength, and a value for a range is a mean over photon energy.", "r²SCAN misplaces the f levels of La, so the transitions from or to them are unreliable.", "The lowest plasmon is taken as the first energy at which ε₁ rises through zero with an ε₂ under 2, or under 5 if that zero is sharp. The strongest peak of energy loss can lie far higher. Over 8 eV ε₁ often grazes zero, so the plasmon can be many eV wide, and another zero could have counted. Its energy hasn't been tested against measurement."], "values": {"unscreened_plasma_energy_of_free_electrons_eV": 2.06, "least_unscreened_plasma_energy_over_polarisations_eV": 1.92, "polarisation_of_plasmon_and_onset": "along b", "lowest_plasmon_eV": 16.68, "interband_onset_eV": null, "reflectance_percent": {"450 nm": 43, "550 nm": 50, "633 nm": 48, "650 nm": 47}, "permittivity_at_633_nm": {"ε1": 6.2, "ε2": 18}, "interband_ε2": {"0.5 eV": 27, "0.75 eV": 33, "1 eV": 30, "1.25 eV": 27, "1.5 eV": 24, "2 eV": 18, "3 eV": 12, "5 eV": 7.6}, "colour_CIELAB": {"L*": 75, "a*": -3, "b*": 6, "C*": 7}, "sunlight_absorbed_by_an_opaque_piece_percent": 49, "daylight_through_a_10_nm_film_percent": 25, "width_of_hyperbolic_range_eV": 0.0, "absorption_of_a_small_sphere_in_water_um2_per_um3": {"400 to 700 nm": 15, "700 to 1350 nm": 4.9}, "mean_interband_ε2_from_800_to_2500_nm": 29}, "structure": {"cell": {"a": 5.921, "b": 10.304, "c": 12.679}, "sites": [["La", "8i", 0, 0, 0.3693], ["Ru", "4a", 0, 0, 0], ["Ru", "8e", 0.25, 0.25, 0], ["Ru", "8f", 0.25, 0.25, 0.25], ["Si", "16m", 0, 0.1566, 0.1307]], "relaxed_in": "r²SCAN", "starting_structure": "a calculated one from the Alexandria database"}, "ground_state": {"method": "r²SCAN", "program": "dft", "energy_above_hull_meV_per_atom": 36, "magnetic_order": "none"}, "notes_on_the_results": {"notes": ["The free electrons' plasma energy is 2.06 eV (1.9 along a, 2.2 along b and 2.1 along c). The plasmon is given for light polarised along b, where the crystal conducts best. That polarisation's ε₁ first rises through zero at 0.25 eV, but with an ε₂ of 66 that is too damped to count as a plasmon. The lowest zero that is sharp, or has little loss, is the plasmon at 16.68 eV.", "Up to 8 eV, the mean ε₂ of the transitions between bands has a local peak of 36 at 0.8 eV. For light polarised along b, the ε₂ of the transitions between bands is already over 1 at 0.3 eV, the lowest energy that is looked at, so no onset is given. A clear window, in which it stays under 1 just above the plasmon, is looked for only where the plasmon lies under 5 eV.", "At 633 nm, by axis, ε is 10 + 13i along a, 4.4 + 19i along b and 4.0 + 21i along c. Depending on the polarisation, it reflects 42% along a, 50% along b and 52% along c, a contrast of 10 points.", "The absorption of a small sphere of it in water has no strong, clear peak between 0.5 and 5 eV, but rises to 48 μm² per μm³ by 5 eV. The sphere's plasmon needs ε₁ near −3.5 and a small ε₂.", "From 6.26 eV to 7.45 eV, ε₁ is negative for one polarisation and positive for another, and that is the widest of several such stretches. But to count as hyperbolic it has to be larger in size than ε₂ in both, and no such range is 0.05 eV wide. Within that stretch it comes nearest at 7.04 eV, where ε is 1.4 + 8.2i along a, −0.14 + 7.5i along b and −1.3 + 8.0i along c."]}, "run_times": {"this_property": ["r²SCAN single point with independent-particle optics (11 atoms, 360 k-points, 167 bands, k·p interpolation between the k-points): 2.5 min on 4 vCPUs (AMD EPYC)."]}}